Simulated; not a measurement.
{"molecule": "PMe2(OtBu)", "what": "How (tert-butoxy)dimethylphosphine ionises, takes up an electron and breaks into ions, in the gas", "formula": "C6H15OP", "ligands": {"Me": "methyl", "OtBu": "tert-butoxo"}, "about": "Each species is calculated as one molecule in vacuum, in its lowest form found. Molecules are chosen to fill series, and some have never been made.", "series": ["The ions of MMe2(OtBu), in the gas", "The ions of P(OtBu)X2, in the gas", "The ions of PMe2X, in the gas", "Ions by the loss of Me from MMe2(OtBu), in the gas", "Ions by the loss of X from P(OtBu)X2, in the gas", "Ions by the loss of Me from PMe2X, in the gas", "Ions by the loss of OtBu from MMe2(OtBu), in the gas", "Ions by the loss of OtBu from P(OtBu)X2, in the gas", "Ions by the loss of X from PMe2X, in the gas"], "method": {"program": "PySCF 2.15.1, with density fitting. Our own code converges most of its orbitals, by direct minimisation, moves the atoms, and does some of its sums in a faster order.", "structures": "Relaxed in ωB97X-D3(BJ) and def2-TZVP (def2-SVP on C and H past 12 atoms), with core potentials beyond Kr, and with diffuse s and p functions for an anion. Differences of its forces gave the harmonic vibrations. Hirshfeld's charges and spins rest on spherical, spin-restricted Hartree–Fock atoms in their ground configurations, with fractional fillings.", "search": "A neutral's shapes, conformers and spins were searched with the learned potential OrbMol-v2, and then with DFT. Each ion was relaxed in its likely spins, first in def2-SVP, from the neutral's structure, from forms that the potential proposed and, with up to 8 atoms, from stretched and bent ones. It's the lowest form that any start reached, even if its bonds changed. Other isomers weren't searched for, and may lie lower.", "energies": "Differences of single points on those structures, with all electrons and scalar relativity (X2C), in x2c-TZVPPall with diffuse s, p and d functions (on H, x2c-TZVPall with a diffuse s). Each electronic state is the lowest found in ωB97X-D3(BJ), and the other methods start from it. Open shells are unrestricted, and so is a singlet where that was found to lower it. The main method is ωB97M-V, whose VV10 term is added after convergence, and B2GP-PLYP is a double hybrid. Each species has the spin that is lowest in ωB97M-V, unless all three other functionals put another lower. PBE0, and r²SCAN more so, tend to spread a hole or an extra electron too widely, which makes such ions too stable. An anion counts only if it holds its electron, in ωB97M-V and at its own structure, since the energy of one that doesn't depends on the basis.", "CCSD(T)": "On BHandHLYP's determinant of the same state, in x2c-QZVPPall with diffuse s to f functions (on H, x2c-TZVPPall with diffuse s and p). The empty orbitals are cut to the natural ones with fillings over about 10⁻⁴, and MP2 adds the rest. The valence is correlated, with the outer core of groups 1 to 12 and the filled d shell of groups 13 and 14. It isn't extrapolated to a complete basis.", "shared_terms": "Every method's value includes the same spin–orbit shift, from two-component X2C with Boettger's screening, in a split-valence basis, with 30% exact and 70% non-collinear Slater exchange, whose spin part is scaled where a transition metal's spin would otherwise change. In tests that scaling itself lowered a state by up to 0.14 eV (2% of an ionisation energy), and which states had it isn't recorded. The shift can also miss much of a degenerate level's lowering, which matters most in small radicals of heavy metals. Adiabatic values and thresholds are for 0 K, with the same unscaled zero-point energies. Vertical ones have none. An affinity is positive where the anion lies below the neutral.", "neutrals_whose_search_was_refined_in_PBE0-D3(BJ)_in_dft": ["PMe2(OtBu)", "CH3", "PMe2", "OtBu"]}, "checks_against_measurements": ["On 58 measured vertical ionisation energies of main-group molecules (all closed-shell, and mostly halides, hydrides and organics), ωB97M-V is off by a mean of 0.14 eV (1.3%), which passes the limit of 3% that was set beforehand, as do its trends. It had no case like this one, so this counts as unchecked.", "On 34 measured adiabatic ionisation energies of main-group molecules (mostly small hydrides, halides and alkyls, and none of Ga, In, Sn or Zn), ωB97M-V is off by a mean of 0.16 eV (1.6%), which passes the limit of 3% that was set beforehand, as do its trends. It had no case like this one, so this counts as unchecked.", "On 16 measured thresholds of dissociative ionisation (of halomethanes, three hydrides and three carbonyls), ωB97M-V is off by a mean of 0.25 eV (2.1%), which passes the limit of 3% that was set beforehand, as do its trends. It had no case like this one, so this counts as unchecked.", "Vertical affinities and the other thresholds have no check of their own."], "check_of_the_search": "120 of these molecules, of up to 25 atoms, were drawn at random and calculated again from other starts, with twice the search. Of 63 main-group ones, 59 kept their ionisation energies and adiabatic affinity within 0.05 eV (about 0.5% of an ionisation energy), and in 1 a value changed by over 0.2 eV or only one search found the ion. Of 57 with a transition metal, 54 kept their ionisation energies and adiabatic affinity within 0.05 eV (about 0.5% of an ionisation energy), and in none a value changed by over 0.2 eV or only one search found the ion.", "check_in_a_second_code": "Psi4 1.11 repeated ωB97M-V's single points for 56 small molecules drawn at random, from its own first guess and with no search for the electronic state. Of 99 adiabatic ionisation energies and affinities, 88 agree within 0.02 eV (about 0.2% of an ionisation energy, or 1% of an affinity), and 9 differ by over 0.1 eV. In 8 of those Psi4's total energies are the higher, as they would be if it stopped in a higher state. The median difference is 0.3 meV. ", "ionisation": {"vertical_ionisation_energy": {"eV": {"ωB97M-V": 8.28, "PBE0-D3(BJ)": 8.08, "r²SCAN-D4": 7.97, "B2GP-PLYP-D3(BJ)": 8.2, "CCSD(T)": 8.36}, "agreement": "They agree on its sign, and span 0.39 eV (5% of ωB97M-V's).", "of_which_eV": {"spin–orbit": 0.0}}, "adiabatic_ionisation_energy": {"eV": {"ωB97M-V": 7.51, "PBE0-D3(BJ)": 7.3, "r²SCAN-D4": 7.21, "B2GP-PLYP-D3(BJ)": 7.38, "CCSD(T)": 7.55}, "agreement": "They agree on its sign, and span 0.34 eV (5% of ωB97M-V's).", "of_which_eV": {"zero-point": 0.01, "spin–orbit": 0.0}}, "the_ion's_relaxation_from_the_neutral's_structure_in_ωB97M-V_eV": -0.78, "the_orbital_that_is_emptied_in_ωB97M-V": {"percent_on": {"P 3p": 52, "O 2p": 14, "P 3s": 13, "C 2p": 10, "H 1s": 7}, "rms_radius_Å": 1.7, "without_that_electron_it_is_a": "doublet"}}, "attachment": {"notes": ["At the neutral's structure, PMe2(OtBu)⁻ isn't bound in these calculations, so no vertical affinity is given.", "No form of PMe2(OtBu)⁻ was found that holds its electron and lies less than 1 eV above PMe2(OtBu), in ωB97X-D3(BJ) and without zero-point energy."]}, "breaking": {"a_threshold_is": "The least energy that an electron has to bring, for two parts at rest in their lowest forms. An ion can appear later than that, since no barrier or rate of breaking is calculated, and attachment happens only at the molecule's resonances, which aren't calculated either. A negative threshold means that the step gives out energy. To break a bond into neutrals or an ion pair, an electron usually has to excite the molecule first, which can take several eV more than the energy given. Only the breaks that are listed were calculated, and another, such as one within a ligand or the loss of H2 or HX, may need less.", "breaks": [{"parts": [{"species": "PMe(OtBu)", "name": "(tert-butoxo)(methyl)phosphorus", "spins": {"PMe(OtBu)": "doublet", "PMe(OtBu)⁺": "singlet", "PMe(OtBu)⁻": "singlet"}, "in_ωB97M-V_eV": {"adiabatic ionisation energy": 6.66, "adiabatic electron affinity": 0.52}}, {"species": "CH3", "name": "methyl radical", "spins": {"CH3": "doublet", "CH3⁺": "singlet", "CH3⁻": "singlet"}, "in_ωB97M-V_eV": {"adiabatic ionisation energy": 9.74, "adiabatic electron affinity": 0.05}}], "thresholds": [{"bond dissociation energy at 0 K": "PMe2(OtBu) → PMe(OtBu) + CH3", "eV": {"ωB97M-V": 3.07, "PBE0-D3(BJ)": 2.94, "r²SCAN-D4": 2.75, "B2GP-PLYP-D3(BJ)": 2.94, "CCSD(T)": 3.03}, "agreement": "They agree on its sign, and span 0.32 eV (10% of ωB97M-V's).", "of_which_eV": {"zero-point": -0.24, "spin–orbit": 0.0}}, {"dissociative ionisation": "e⁻ + PMe2(OtBu) → PMe(OtBu)⁺ + CH3 + 2 e⁻", "eV": {"ωB97M-V": 9.74, "PBE0-D3(BJ)": 9.79, "r²SCAN-D4": 9.59, "B2GP-PLYP-D3(BJ)": 9.67, "CCSD(T)": 9.81}, "agreement": "They agree on its sign, and span 0.22 eV (2% of ωB97M-V's).", "of_which_eV": {"zero-point": -0.25, "spin–orbit": 0.0}, "dissociation_energy_of_PMe2(OtBu)⁺_into_these_in_ωB97M-V_eV": 2.22}, {"dissociative ionisation": "e⁻ + PMe2(OtBu) → PMe(OtBu) + CH3⁺ + 2 e⁻", "eV": {"ωB97M-V": 12.81, "PBE0-D3(BJ)": 12.94, "r²SCAN-D4": 12.9, "B2GP-PLYP-D3(BJ)": 12.71, "CCSD(T)": 12.84}, "agreement": "They agree on its sign, and span 0.23 eV (2% of ωB97M-V's).", "of_which_eV": {"zero-point": -0.2, "spin–orbit": 0.0}, "dissociation_energy_of_PMe2(OtBu)⁺_into_these_in_ωB97M-V_eV": 5.3}, {"dissociative attachment": "e⁻ + PMe2(OtBu) → PMe(OtBu)⁻ + CH3", "eV": {"ωB97M-V": 2.55, "PBE0-D3(BJ)": 2.54, "r²SCAN-D4": 2.36, "B2GP-PLYP-D3(BJ)": 2.52, "CCSD(T)": 2.48}, "agreement": "They agree on its sign, and span 0.19 eV (7% of ωB97M-V's).", "of_which_eV": {"zero-point": -0.29, "spin–orbit": 0.0}}, {"dissociative attachment": "e⁻ + PMe2(OtBu) → PMe(OtBu) + CH3⁻", "eV": {"ωB97M-V": 3.02, "PBE0-D3(BJ)": 3.02, "r²SCAN-D4": 2.88, "B2GP-PLYP-D3(BJ)": 2.98, "CCSD(T)": 2.98}, "agreement": "They agree on its sign, and span 0.14 eV (5% of ωB97M-V's).", "of_which_eV": {"zero-point": -0.27, "spin–orbit": 0.0}}, {"ion pair": "e⁻ + PMe2(OtBu) → PMe(OtBu)⁺ + CH3⁻ + e⁻", "eV": {"ωB97M-V": 9.68, "PBE0-D3(BJ)": 9.86, "r²SCAN-D4": 9.72, "B2GP-PLYP-D3(BJ)": 9.72, "CCSD(T)": 9.76}, "agreement": "They agree on its sign, and span 0.18 eV (2% of ωB97M-V's).", "of_which_eV": {"zero-point": -0.28, "spin–orbit": 0.0}}]}, {"parts": [{"species": "PMe2", "name": "dimethylphosphorus", "spins": {"PMe2": "doublet", "PMe2⁺": "singlet", "PMe2⁻": "singlet"}, "in_ωB97M-V_eV": {"adiabatic ionisation energy": 7.76, "adiabatic electron affinity": 0.6}}, {"species": "OtBu", "name": "tert-butoxyl radical", "spins": {"OtBu": "doublet", "OtBu⁺": "singlet", "OtBu⁻": "singlet"}, "in_ωB97M-V_eV": {"adiabatic electron affinity": 1.78}, "notes": ["OtBu⁺ has 1 stretched or broken C–C bond (2.40 Å) and 1 new C–O contact at a bonding distance (1.47 Å).", "In the search's def2-SVP, the lowest form with the neutral's bonds is a triplet 3.6 eV higher, which may not be a minimum."]}], "thresholds": [{"bond dissociation energy at 0 K": "PMe2(OtBu) → PMe2 + OtBu", "eV": {"ωB97M-V": 3.7, "PBE0-D3(BJ)": 3.46, "r²SCAN-D4": 3.37, "B2GP-PLYP-D3(BJ)": 3.66, "CCSD(T)": 3.74}, "agreement": "They agree on its sign, and span 0.37 eV (10% of ωB97M-V's).", "of_which_eV": {"zero-point": -0.15, "spin–orbit": 0.0}}, {"dissociative ionisation": "e⁻ + PMe2(OtBu) → PMe2⁺ + OtBu + 2 e⁻", "eV": {"ωB97M-V": 11.47, "PBE0-D3(BJ)": 11.44, "r²SCAN-D4": 11.41, "B2GP-PLYP-D3(BJ)": 11.58, "CCSD(T)": 11.68}, "agreement": "They agree on its sign, and span 0.27 eV (2% of ωB97M-V's).", "of_which_eV": {"zero-point": -0.19, "spin–orbit": 0.0}, "dissociation_energy_of_PMe2(OtBu)⁺_into_these_in_ωB97M-V_eV": 3.96}, {"dissociative ionisation": "e⁻ + PMe2(OtBu) → PMe2 + OtBu⁺ (rearranged) + 2 e⁻", "eV": {"ωB97M-V": 9.53, "PBE0-D3(BJ)": 9.37, "r²SCAN-D4": 9.3, "B2GP-PLYP-D3(BJ)": 9.48, "CCSD(T)": 9.66}, "of_which_eV": {"zero-point": -0.11, "spin–orbit": 0.0}}, {"dissociative attachment": "e⁻ + PMe2(OtBu) → PMe2⁻ + OtBu", "eV": {"ωB97M-V": 3.1, "PBE0-D3(BJ)": 2.99, "r²SCAN-D4": 2.92, "B2GP-PLYP-D3(BJ)": 3.15, "CCSD(T)": 3.11}, "agreement": "They agree on its sign, and span 0.23 eV (7% of ωB97M-V's).", "of_which_eV": {"zero-point": -0.18, "spin–orbit": 0.0}}, {"dissociative attachment": "e⁻ + PMe2(OtBu) → PMe2 + OtBu⁻", "eV": {"ωB97M-V": 1.93, "PBE0-D3(BJ)": 1.8, "r²SCAN-D4": 1.66, "B2GP-PLYP-D3(BJ)": 1.84, "CCSD(T)": 1.85}, "agreement": "They agree on its sign, and span 0.27 eV (14% of ωB97M-V's).", "of_which_eV": {"zero-point": -0.2, "spin–orbit": 0.0}}, {"ion pair": "e⁻ + PMe2(OtBu) → PMe2⁻ + OtBu⁺ (rearranged) + e⁻", "eV": {"ωB97M-V": 8.93, "PBE0-D3(BJ)": 8.9, "r²SCAN-D4": 8.85, "B2GP-PLYP-D3(BJ)": 8.97, "CCSD(T)": 9.03}, "agreement": "They agree on its sign, and span 0.18 eV (2% of ωB97M-V's).", "of_which_eV": {"zero-point": -0.14, "spin–orbit": 0.0}}]}], "notes": ["In ωB97M-V the lowest dissociative ionisation here is e⁻ + PMe2(OtBu) → PMe2 + OtBu⁺ (rearranged) + 2 e⁻, at 9.53 eV. It's the lowest in the other methods too.", "Of the thresholds given, the lowest whose ion keeps its own bonds is e⁻ + PMe2(OtBu) → PMe(OtBu)⁺ + CH3 + 2 e⁻, at 9.74 eV.", "In ωB97M-V the lowest dissociative attachment here is e⁻ + PMe2(OtBu) → PMe2 + OtBu⁻, at 1.93 eV. It's the lowest in the other methods too."]}, "structures": [{"species": "PMe2(OtBu)", "spin": "singlet", "in_ωB97X-D3(BJ)": {"parts": [{"part": "P", "count": 1, "Hirshfeld_charge_e": 0.17}, {"part": "Me", "count": 2, "distances_Å": {"P–C": 1.829}, "Hirshfeld_charge_e": -0.03}, {"part": "OtBu", "count": 1, "distances_Å": {"P–O": 1.654}, "Hirshfeld_charge_e": -0.11}], "angles_degrees": {"C–P–C": [99], "C–P–O": [98, 99]}, "zero_point_energy_eV": 5.524, "atoms_Å": "P 0.000 0.000 0.000; C -1.733 0.038 0.585; H -2.309 -0.745 0.067; H -2.194 1.020 0.395; H -1.761 -0.170 1.664; C -0.273 0.549 -1.726; H -0.845 1.489 -1.759; H 0.697 0.700 -2.222; H -0.821 -0.233 -2.276; C 2.898 1.195 0.308; C 1.789 1.533 1.306; C 1.835 0.602 2.519; C 1.884 2.993 1.743; O 0.498 1.433 0.660; H 3.888 1.327 0.770; H 2.815 0.150 -0.029; H 2.833 1.855 -0.571; H 1.741 -0.450 2.208; H 1.012 0.839 3.211; H 2.789 0.718 3.058; H 2.841 3.184 2.255; H 1.813 3.657 0.868; H 1.061 3.238 2.431"}}, {"species": "PMe2(OtBu)⁺", "spin": "doublet", "⟨S²⟩_in_ωB97M-V": 0.75, "starts_relaxed": {"by the learned potential": 26, "by DFT": 3}, "in_ωB97X-D3(BJ)": {"parts": [{"part": "P", "count": 1, "Hirshfeld_charge_e": 0.49, "Hirshfeld_spin": 0.63}, {"part": "Me", "count": 2, "distances_Å": {"P–C": 1.786}, "Hirshfeld_charge_e": 0.16, "Hirshfeld_spin": 0.09}, {"part": "OtBu", "count": 1, "distances_Å": {"P–O": 1.551}, "Hirshfeld_charge_e": 0.2, "Hirshfeld_spin": 0.17}], "angles_degrees": {"C–P–C": [111], "C–P–O": [106, 115]}, "zero_point_energy_eV": 5.533, "atoms_Å": "P 0.000 0.000 0.000; C -1.551 -0.606 0.646; H -2.065 -1.187 -0.134; H -2.173 0.254 0.945; H -1.359 -1.244 1.520; C -0.262 1.016 -1.457; H -0.817 1.921 -1.163; H 0.692 1.296 -1.923; H -0.857 0.431 -2.175; C 3.017 0.600 0.339; C 2.067 1.386 1.232; C 2.448 1.293 2.700; C 1.867 2.823 0.776; O 0.708 0.720 1.178; H 4.025 1.034 0.419; H 3.076 -0.453 0.652; H 2.726 0.650 -0.723; H 2.526 0.244 3.021; H 1.707 1.807 3.328; H 3.425 1.776 2.851; H 2.811 3.373 0.906; H 1.590 2.886 -0.286; H 1.097 3.322 1.383"}}], "run_times": ["ωB97X-D3(BJ) relaxations of a neutral species, with its vibrations, and its single points in four functionals and with spin–orbit coupling, and its ions at that structure, its Hartree–Fock orbitals and its dipole in small fields, in PySCF, 2 runs (19 to 23 atoms): 888 to 992 s each on 8 vCPUs (AMD EPYC).", "CCSD(T) in a quadruple-zeta basis, in PySCF, 3 runs (23 atoms): 749 to 9,708 s each on 32 vCPUs (AMD EPYC, Intel Xeon).", "search over the ions' shapes, conformers and spins, with the learned potential OrbMol-v2, 5 runs (4 to 23 atoms): 24 to 132 s each on 4 vCPUs (AMD EPYC).", "ωB97X-D3(BJ) relaxations of a cation, with its vibrations, and its single points in four functionals and with spin–orbit coupling, in PySCF, 2 runs (19 to 23 atoms): 520 to 1,188 s each on 8 vCPUs (AMD EPYC).", "ωB97X-D3(BJ) relaxations of an anion, in PySCF (23 atoms): 670 s on 8 vCPUs (Intel Xeon).", "search over shapes, conformers and spins, with the learned potential OrbMol-v2 (19 atoms): 51 s on 4 vCPUs (AMD EPYC).", "CCSD(T) in a quadruple-zeta basis, in PySCF, 6 runs (19 atoms): 620 to 5,410 s each on 16 vCPUs (AMD EPYC, Intel Xeon).", "ωB97X-D3(BJ) relaxations of an anion, with its vibrations, and its single points in four functionals and with spin–orbit coupling, in PySCF (19 atoms): 494 s on 8 vCPUs (AMD EPYC).", "ωB97X-D3(BJ) relaxations of a neutral species, with its vibrations, and its single points in four functionals and with spin–orbit coupling, and its ions at that structure, its Hartree–Fock orbitals and its dipole in small fields, in PySCF, 3 runs (4 to 14 atoms): 35 to 989 s each on 4 vCPUs (AMD EPYC).", "CCSD(T) in a quadruple-zeta basis, in PySCF, 6 runs (4 to 9 atoms): 9 to 168 s each on 4 vCPUs (AMD EPYC).", "ωB97X-D3(BJ) relaxations of a cation, with its vibrations, and its single points in four functionals and with spin–orbit coupling, in PySCF, 3 runs (4 to 14 atoms): 17 to 421 s each on 4 vCPUs (AMD EPYC).", "ωB97X-D3(BJ) relaxations of an anion, with its vibrations, and its single points in four functionals and with spin–orbit coupling, in PySCF, 3 runs (4 to 14 atoms): 29 to 438 s each on 4 vCPUs (AMD EPYC, Intel Xeon).", "CCSD(T) in a quadruple-zeta basis, in PySCF, 6 runs (14 atoms): 158 to 651 s each on 8 vCPUs (AMD EPYC)."]}